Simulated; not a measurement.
{"formula": "C26H14Cl2N2O4", "space_group": "P-1", "property": "refractive index and optical absorption", "method": {"name": "r²SCAN+rVV10 by independent particles, moved to HSE06's gap, without excitons, local fields, phonons or spin–orbit coupling", "program": "dft", "known_error": "In our tests on three crystals of molecules or rare-gas atoms the refractive index was 6 to 9% too high, partly because their relaxed cells are denser than the measured ones."}, "notes": ["Local fields, which are strong in a molecule or a molecular ion, would lower the index most along its bonds, and can halve the birefringence, though they hardly changed a carbonate's.", "The onsets rest on HSE06's gap, which is too narrow in such crystals, and leave out excitons, which lower a real edge and so take back much of that error, or reverse it. In our two tests, that gap lay 0.3 and 0.4 eV above the measured edge of absorption.", "Coordinates of k are in the reciprocal axes of the conventional cell."], "caution": "Some of these results are doubtful; see the notes after them.", "values": {"refractive_index_at_long_wavelengths": 2.1, "electronic_permittivity": 4.42, "refractive_index_at_589_nm": 2.15, "refractive_index_at_589_nm_by_polarisation": {"at 37° from a": 1.12, "at 32° from b": 1.96, "nearly perpendicular to the ab plane": 2.96}, "birefringence_at_long_wavelengths": 1.051, "birefringence_at_589_nm": 1.834, "abbe_number": null, "onset_of_direct_absorption_at_1_per_μm_eV": 1.79, "onset_above_band_gap_eV": 0.08, "onset_of_direct_absorption_at_10_per_μm_eV": 2.69, "direct_absorption_at_589_nm_per_μm": 1.2, "efficiency_of_an_ideal_solar_cell_0.5_μm_thick_by_direct_absorption_percent": 18.6}, "structure": {"cell": {"a": 6.956, "b": 8.623, "c": 8.666, "alpha": 98.02, "beta": 99.34, "gamma": 95.45}, "sites": [["C", "2i", 0.0038, 0.3819, 0.3623], ["C", "2i", 0.0932, 0.3605, 0.5148], ["C", "2i", 0.0996, 0.4691, 0.652], ["C", "2i", 0.1369, 0.7816, 0.1074], ["C", "2i", 0.1805, 0.8462, 0.265], ["C", "2i", 0.2984, 0.7703, 0.3717], ["C", "2i", 0.3223, 0.5741, 0.1525], ["C", "2i", 0.3545, 0.0669, 0.9089], ["C", "2i", 0.3462, 0.8318, 0.5342], ["C", "2i", 0.3707, 0.6314, 0.3114], ["C", "2i", 0.3894, 0.8837, 0.6745], ["C", "2i", 0.4095, 0.1227, 0.0689], ["C", "2i", 0.4437, 0.9425, 0.8375], ["H", "2i", 0.0478, 0.832, 0.0177], ["H", "2i", 0.1249, 0.9546, 0.3057], ["H", "2i", 0.173, 0.5979, 0.9339], ["H", "2i", 0.2443, 0.1193, 0.8366], ["H", "2i", 0.3361, 0.2144, 0.1256], ["H", "2i", 0.3736, 0.4692, 0.0976], ["H", "2i", 0.4653, 0.5711, 0.3883], ["O", "2i", 0.0016, 0.2903, 0.2382], ["O", "2i", 0.1813, 0.4534, 0.7879], ["N", "2i", 0.2075, 0.6488, 0.0549], ["Cl", "2i", 0.1921, 0.1857, 0.5335]], "relaxed_in": "r²SCAN+rVV10", "starting_structure": "a measured one from the Crystallography Open Database"}, "ground_state": {"method": "r²SCAN+rVV10", "program": "dft", "energy_above_hull_meV_per_atom": 372, "magnetic_order": "none"}, "notes_on_the_results": {"notes": ["Every transition is moved up by 0.65 eV, which makes the least direct gap 1.78 eV, as in HSE06. The band gap in HSE06 is 1.70 eV, and without phonons nothing is absorbed between the two.", "The transition across r²SCAN+rVV10's least direct gap, at a point near k = (0.38, 0.45, −0.12), is weak: its Kane energy 2|p|²/m is 0.08 eV, as a mean over polarisations. The first transition at that point whose mean Kane energy is 1 eV or more lies 1.48 eV higher.", "Some polarisation reaches 1 per μm at 1.78 eV, but from 2.15 to 2.41 eV none does, and only at 2.74 eV do they all. The first polarisation lies at 54° from b and the last at 19° from b, 71° apart. In between, the strongest absorption falls back to 0.00 per μm, at 2.28 eV.", "Up to 9 eV, the mean ε₂, smoothed by 0.1 eV, has 6 peaks, of which the lowest in energy and the most prominent are 1.1 at 2.0 eV, 7.8 at 3.3 eV, 4.9 at 6.1 eV and 3.1 at 7.8 eV.", "Light of 589 nm lies above the direct gap, so the index there is the real part of a complex one, which we haven't tested and which can change fast with the wavelength. The mean index rises by 0.3688 from 656 to 486 nm, for an Abbe number of 3.1, which doesn't count, since the crystal absorbs at or near those wavelengths.", "Sunlight (AM1.5G) offers 22.4 mA/cm² above the band gap of 1.70 eV, of which a film 500 nm thick on a mirror, with no reflection at its front, absorbs 14.6 by direct transitions. With only the radiative loss of a perfect absorber with that gap, a film's efficiency would be 18.6%.", "A weaker band lies below the main absorption, and the onset at 1 per μm may be either's.", "The remaining notes are on the crystal's structure and ground state.", "Its volume ends 6% smaller and its cell's a ends 9% shorter than in the measured structure from which it began. The calculation leaves out thermal and zero-point expansion.", "In our tests on crystals of molecules, so narrow a gap in r²SCAN+rVV10 was typically 25 to 40% narrower than HSE06's, which may itself be too narrow."]}, "run_times": {"this_property": ["HSE06 single point with band energies (48 atoms, 36 k-points, bands at 8 k-points): 36 s on 32 vCPUs (AMD EPYC).", "r²SCAN+rVV10 single point with independent-particle optics (48 atoms, 36 k-points, 203 bands, k·p interpolation between the k-points): 44 s on 16 vCPUs (AMD EPYC).", "r²SCAN+rVV10 single point with independent-particle optics (48 atoms, 36 k-points, 1 k-point for the optics, 58 empty bands): 28 s on 16 vCPUs (AMD EPYC).", "Together these used 38 vCPU-minutes."]}}